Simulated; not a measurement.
{"formula": "RbK2VO4", "space_group": "I-42m", "property": "refractive index and optical absorption", "method": {"name": "r²SCAN by independent particles, moved to HSE06's gap, without excitons, local fields, phonons or spin–orbit coupling", "program": "dft", "known_error": "In our tests on 54 crystals with direct gaps over 1.2 eV, it missed the refractive index measured below the gap by 3% on average, while Abbe numbers were about a quarter too high, and absorption near the edge was often only half the measured."}, "notes": ["The onsets share the error of HSE06's gap. In our tests on 35 oxides of early transition metals to which it gave over 4 eV, HSE06's gap was always wider than the measured one, mostly an edge of absorption, by 1.0 eV on average.", "Coordinates of k are in the reciprocal axes of the conventional cell.", "The remaining notes are on the crystal's structure and ground state.", "In a chromate or an alkali metal's vanadate, the gap in r²SCAN can be too wide, as four were by 15 to 23% in our tests."], "structure": {"cell": {"a": 6.447, "c": 7.368}, "sites": [["Rb", "2a", 0, 0, 0], ["K", "4d", 0, 0.5, 0.25], ["V", "2b", 0, 0, 0.5], ["O", "8i", 0.1551, 0.1551, 0.3674]], "relaxed_in": "r²SCAN", "starting_structure": "a calculated one from the Alexandria database"}, "values": {"refractive_index_at_long_wavelengths": 1.7, "electronic_permittivity": 2.89, "refractive_index_at_589_nm": 1.73, "refractive_index_at_589_nm_by_polarisation": {"across c": 1.73, "along c": 1.72}, "birefringence_at_long_wavelengths": 0.01, "birefringence_at_589_nm": 0.011, "abbe_number": 33, "onset_of_direct_absorption_at_1_per_μm_eV": 5.55, "onset_above_band_gap_eV": 0.11, "onset_of_direct_absorption_at_10_per_μm_eV": 5.66, "direct_absorption_at_589_nm_per_μm": 0, "efficiency_of_an_ideal_solar_cell_0.5_μm_thick_by_direct_absorption_percent": 0.0}, "ground_state": {"method": "r²SCAN", "program": "dft", "energy_above_hull_meV_per_atom": 38, "magnetic_order": "none"}, "notes_on_the_results": {"notes": ["Every transition is moved up by 1.17 eV, which makes the least direct gap 5.55 eV, as in HSE06. The band gap in HSE06 is 5.44 eV, and without phonons nothing is absorbed between the two.", "The transition across r²SCAN's least direct gap, at the zone-boundary point k = (0, 0, 1), is allowed: its Kane energy 2|p|²/m is 1.21 eV, as a mean over polarisations (1.8 across c and 0.00 along c). That is summed over the 2 transitions within about 0.03 eV of the lowest.", "Some polarisation reaches 1 per μm at 5.55 eV, and at 5.71 eV all of them do, a spread of 0.16 eV. By axis, it is first reached at 5.55 eV across c and 5.71 eV along c.", "Up to 13 eV, the mean ε₂, smoothed by 0.1 eV, has 6 peaks, of which the lowest in energy and the most prominent are 5.6 at 6.0 eV, 3.0 at 7.2 eV, 6.0 at 8.2 eV and 3.8 at 9.4 eV.", "The remaining notes are on the crystal's structure and ground state.", "Another structure of this formula, one from our own calculations in space group P2_1/m, lies 33 meV per atom below the crystal."]}, "run_times": {"this_property": ["HSE06 single point with band energies (8 atoms, 32 k-points, bands at 1 k-point): 7 s on 16 vCPUs (Intel Xeon).", "r²SCAN single point with independent-particle optics (8 atoms, 5×5×5 k-mesh, 68 bands, k·p interpolation between the k-points): 40 s on 4 vCPUs (Intel Xeon).", "r²SCAN single point with independent-particle optics (8 atoms, 5×5×5 k-mesh, 1 k-point for the optics, 22 empty bands): 16 s on 4 vCPUs (Intel Xeon).", "Together these used 5.6 vCPU-minutes."]}}